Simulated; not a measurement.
{"formula": "SrOsF6", "space_group": "P-1", "property": "magnetic ground state among collinear orders", "method": {"name": "r²SCAN", "program": "dft", "known_error": "On insulators without a U in our tests, it told rightly whether a magnet has a net moment or is an antiferromagnet in 124 of 135, missed measured ordered moments by 0.4 μB on average, and gave an order to 9 of 22 that really have none. Its competing phases and elements may have used any of our builds. Put on one zero, their energies agreed within 0.13 meV per atom in nine of ten, but about one magnetic run in fifty ended in another state."}, "notes": ["The moments are spins alone, and a site's is that within a sphere whose radius is about 0.4 of its atom's shortest bond. That holds only a third to three quarters of a 4d or 5d ion's spin.", "A label such as F1 counts that element's sites, in the structure's order.", "The values with spin–orbit coupling rest on a further run, with no atom moved and the spins started along c. All the others leave it out.", "The magnetic orders were compared without spin–orbit coupling, which is strong on Os, and can change which is lowest."], "caution": "Some of these results are doubtful; see the notes after them.", "structure": {"cell": {"a": 4.629, "b": 4.658, "c": 4.949, "alpha": 96.63, "beta": 97.39, "gamma": 98.04}, "sites": [["Sr", "1a", 0, 0, 0], ["Os", "1h", 0.5, 0.5, 0.5], ["F", "2i", 0.1579, 0.2622, 0.5744], ["F", "2i", 0.2529, 0.5534, 0.16], ["F", "2i", 0.4449, 0.8445, 0.7488]], "relaxed_in": "r²SCAN", "starting_structure": "a calculated one, made by putting other elements into a structure from the Materials Project or the Crystallography Open Database and relaxing it with the learned potential PET-OMat"}, "values": {"magnetic_order": "antiferromagnetic", "kind_of_order_is_decided_in_this_method": false, "net_moment_μB_per_formula_unit": 0.0, "site_moments_μB": {"Os": [0.99, -0.99], "F1": [0.1, -0.1], "F2": [0.04, -0.04], "F3": [0.03, -0.03]}, "with_spin_orbit": {"sizes_of_spin_moments_μB": {"Os": 0.94}}, "without_it_on_the_same_k_points": {"sizes_of_spin_moments_μB": {"Os": 0.99}}, "list_of_orders_from_another_structure_or_filling": [{"order": "the ground state's order (spins opposed in 2/3 of the Os–Os pairs at 5.40 Å and 1/3 at 6.05 Å)", "energy_meV_per_magnetic_atom": -163}, {"order": "spins opposed in 2/3 of the Os–Os pairs at 5.40 Å and 2/3 at 6.05 Å", "energy_meV_per_magnetic_atom": -162}, {"order": "spins opposed in 2/3 of the Os–Os pairs at 5.40 Å and half at 6.05 Å", "energy_meV_per_magnetic_atom": -162}, {"order": "parallel spins", "energy_meV_per_magnetic_atom": 0}]}, "ground_state": {"method": "r²SCAN", "program": "dft", "energy_above_hull_meV_per_atom": 0}, "notes_on_the_results": {"notes": ["By their coarse meshes of k-points, the list's energies can be several meV off.", "The crystal's relaxation began in space group R-3 with 8 atoms in the primitive cell, and didn't keep that symmetry.", "The magnetic order is undecided, since the lowest states are too close to rank with confidence. One of them has a net moment of 2.0 μB per formula unit, and the values are for another. Spins are opposed in all of the Os–Os pairs at 4.63 Å and in all at 4.66 Å. The spins form alternating (−1 1 1) layers, 2.9 Å apart.", "This is the lowest state found from 12 collinear starts. The list's distances and energies, per Os, are from rougher runs with fewer k-points, on the structure to which parallel spins first relaxed. With the two compared states relaxed and with the full k-points, this state lies 0.8 meV per Os below parallel spins. The gap depends on the order: in r²SCAN and on the same k-points, another state, with a net moment of 2.0 μB per formula unit, has a gap that is 0.17 eV narrower. The list leaves out further states, from +6.9 up. In the list, the state at 0 is a metal.", "The starting structure's symmetry leaves electrons in a partly filled degenerate level, which this order's lower symmetry splits. Parallel spins weren't found with the same distortion, so the small difference between the two may hold more than a coupling of the spins.", "The list is from before parallel spins gained 410 meV per Os, so its differences hold much of that gain, and aren't couplings of the spins.", "Without a U, the gap in r²SCAN of a compound with moments on an open d shell can be several times too narrow.", "By the formula's charges, its Os has four 5d electrons, and in an octahedron spin–orbit coupling usually leaves such an ion with no moment (J = 0). So the real crystal may well have no moments on Os, and no order of them. In our tests K₂OsBr₆ and Ba₂YIrO₆ kept their moments even with the coupling, though both are really non-magnetic (Warzanowski et al., doi:10.1103/PhysRevB.108.125120, 2023; and Hammerath et al., arXiv:1707.06027, 2017)."]}}